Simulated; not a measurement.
{"formula": "KTcO4", "space_group": "I4_1/a", "property": "surface energy and band edges", "of": {"face": "(0 0 1)", "termination": "2 O, with KTc at 0.98 Å beneath it as cut"}, "method": {"name": "r²SCAN on a slab, with HSE06 for the band edges that are marked so", "program": "dft", "known_error": "In our tests on ten faces, ionisation energies were on average 0.4 eV off in HSE06 and 0.8 in r²SCAN, and up to 1.1 and 1.7 too low (MgO), and seven faces' affinities 0.3 and 0.4 eV off on average, and up to 0.9 and 1.2; the surface energy is untested."}, "notes": ["The cut breaks 12.5 K–O (2.78 Å) bonds per nm², for the two new faces together.", "The slab is bare and stoichiometric. A learned potential (PET-OMat) chose its cut and starting positions, from which r²SCAN relaxed it, with its middle held. A reconstruction may have been missed.", "The remaining notes are on the crystal's structure and ground state.", "The gap in r²SCAN is typically 20 to 30% too narrow, by our tests."], "caution": "The crystal's structure or ground state is in some doubt; see the notes after the results.", "values": {"surface_energy_J_per_m2": 0.2, "ionisation_energy_eV": 7.97, "electron_affinity_eV": 4.24, "ionisation_energy_hse06_eV": 8.74, "electron_affinity_hse06_eV": 3.97, "gap_at_face_eV": 3.73, "tensile_surface_stress_averaged_over_directions_N_per_m": 0.3, "outer_atoms_move_out_from_slab_middle_A": {"O": -0.04}}, "structure": {"origin_choice": 2, "cell": {"a": 5.657, "c": 12.62}, "sites": [["K", "4a", 0, 0.25, 0.125], ["Tc", "4b", 0, 0.25, 0.625], ["O", "16f", 0.1198, 0.0314, 0.7024]], "relaxed_in": "r²SCAN", "starting_structure": "a calculated one from the Materials Project", "slab": {"atoms": 36, "thickness_A": 18.9, "surface_cell": {"a": 5.66, "b": 5.66, "gamma": 90.0}}}, "ground_state": {"method": "r²SCAN", "program": "dft", "energy_above_hull_meV_per_atom": 0, "magnetic_order": "none"}, "notes_on_the_results": {"notes": ["The remaining notes are on the crystal's structure and ground state.", "Learned potentials relaxed some other structures of this formula and put them higher, and DFT didn't calculate them, so one may still be lower."]}, "run_times": {"this_property": ["The learned potential PET-OMat, first guess at the structure, which DFT may not use (12 atoms): 10 s on 4 vCPUs (AMD EPYC).", "The learned potential PET-OMat, screening and relaxations of candidate slabs, 3 runs (at most 128 atoms): from 95 s (1 face) to 10 min (14 faces) on 16 vCPUs, summing to 13 min.", "r²SCAN relaxation in a fixed cell, 2 runs (24 atoms, 9 k-points, cell with vacuum): 28 s (6 steps) and 34 s (5 steps) on 4 vCPUs (Intel Xeon).", "r²SCAN relaxation in a fixed cell, 6 runs (9 k-points, cell with vacuum): from 10 s (24 atoms, 5 steps) to 28 s (60 atoms, 4 steps) on 16 vCPUs (Intel Xeon), summing to 1.8 min.", "r²SCAN single point, 9 runs: from 4 s (12 atoms, 4×4×4 k-mesh) to 25 s (24 atoms, 16 k-points, cell with vacuum) on 4 vCPUs, summing to 2.2 min.", "r²SCAN single point, 6 runs (cell with vacuum): from 11 s (24 atoms, 12 k-points) to 19 s (36 atoms, 12 k-points) on 16 vCPUs (Intel Xeon), summing to 90 s.", "r²SCAN single point with band energies, 4 runs (cell with vacuum): from 30 s (36 atoms, 16 k-points, bands at 38 k-points) to 39 s (36 atoms, 12 k-points, bands at 29 k-points) on 16 vCPUs (Intel Xeon), summing to 2.2 min.", "r²SCAN single point with band energies (12 atoms, 32 k-points, bands at 1 k-point): 4 s on 4 vCPUs (Intel Xeon).", "HSE06 single point, 5 runs: from 9 s (12 atoms, 32 k-points) to 38 s (24 atoms, 6 k-points, cell with vacuum) on 16 vCPUs, summing to 2.1 min.", "Together these used 5.8 vCPU-hours.", "These runs were for 4 cuts of its faces together."]}}